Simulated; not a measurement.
{"formula": "Ca2Mo3O8", "space_group": "P-1", "property": "phonon spectrum", "method": {"name": "harmonic phonons by finite displacements in r²SCAN+U", "program": "The DFT code for the forces and phonopy 4.13 for the interpolation, with our own scripts for the force constants and sums", "known_error": "In our tests of r²SCAN on magnetic insulators, mostly with a U, the highest optical frequency at Γ, without any longitudinal shift, was typically 1% from the measured one and at worst 35% (17 crystals), and the entropy, which lacks the spins' part, up to 22% too low (4)."}, "notes": ["The force constants are from frozen waves at 8 distinct wavevectors, on a superlattice that is at least 10 Å across.", "The LO–TO splitting is from Born charges and ε∞ found by perturbation theory with PBEsol+U, on the crystal as relaxed in PBEsol+U, with a U of 4.38 eV on Mo, so the longitudinal modes and the highest frequency are less sure than the rest.", "The optical frequencies at Γ are without the shift of the longitudinal modes.", "The sums over the modes are given whether or not the crystal survives to each temperature, and leave out anharmonicity, thermal expansion and the spins' part.", "The forces are those of its calculated ferrimagnetic order at 0 K.", "An instability between the calculated wavevectors could be missed, as could a weak one to a uniform strain.", "The Debye temperature is that of a Debye spectrum with the same mean frequency, and can lie far from the usual one, which rests on the sound waves.", "The dispersion's lines are in the reciprocal axes of the conventional cell, and run from Γ up to the wave that doubles the primitive cell. A point with * is interpolated, which is least sure for the lowest branches, and can make a real mode imaginary. At ζ = 0 the longitudinal modes have their shift for that direction.", "Wavevectors q are in the reciprocal axes of the conventional cell.", "The remaining notes are on the crystal's structure and ground state.", "The gap in r²SCAN+U may be too narrow, but a U on Mo or W can also open a gap in a crystal that is really a metal.", "r²SCAN+U can choose the wrong magnetic order, or give one to a crystal that really has none.", "With a U, an order of the d orbitals can distort a crystal far more than it really does."], "caution": "Some of these results are doubtful; see the notes after them.", "values": {"has_imaginary_modes": false, "highest_frequency_cm-1": 729, "optical_frequencies_at_gamma_cm-1": [131, 136, 158, 171, 194, 194, 206, 212, 219, 233, 238, 244, 264, 286, 300, 342, 349, 373, 382, 394, 417, 435, 436, 445, 458, 478, 492, 503, 524, 527, 534, 553, 561, 646, 660, 663], "highest_longitudinal_frequency_at_gamma_cm-1": 728, "frequencies_at_zone_boundary_cm-1": {"q = (0, 0, 1/2)": [59, 70, 126, 140, 141, 153, 158, 169, 181, 191, 218, 224, 244, 251, 261, 271, 287, 301, 337, 338, 366, 389, 397, 421, 436, 440, 444, 460, 482, 491, 499, 527, 537, 542, 564, 632, 647, 676, 690], "q = (1/2, 1/2, 1/2)": [76, 114, 121, 121, 144, 155, 161, 162, 182, 195, 206, 219, 233, 243, 262, 280, 286, 293, 306, 332, 386, 390, 404, 412, 417, 453, 477, 477, 491, 497, 510, 519, 550, 556, 588, 596, 647, 659, 682], "q = (1/2, 1/2, 0)": [77, 117, 123, 130, 143, 144, 153, 174, 177, 199, 204, 228, 246, 254, 256, 270, 270, 292, 313, 330, 370, 394, 408, 415, 421, 447, 474, 476, 490, 496, 514, 522, 539, 561, 576, 595, 644, 667, 705], "q = (1/2, 0, 1/2)": [77, 99, 99, 119, 130, 148, 163, 163, 180, 190, 208, 230, 237, 242, 264, 273, 290, 309, 315, 346, 358, 390, 399, 409, 412, 462, 466, 481, 484, 503, 505, 525, 547, 560, 574, 601, 654, 673, 685], "q = (0, 1/2, 0)": [78, 87, 104, 120, 140, 150, 177, 183, 193, 201, 218, 220, 242, 243, 252, 271, 278, 279, 332, 347, 368, 387, 398, 428, 433, 441, 443, 473, 488, 503, 514, 529, 534, 548, 582, 627, 642, 658, 720], "q = (0, 1/2, 1/2)": [78, 83, 99, 122, 142, 151, 169, 182, 203, 205, 213, 224, 227, 243, 252, 269, 281, 286, 331, 339, 366, 391, 395, 424, 439, 440, 444, 475, 491, 491, 515, 524, 530, 575, 576, 620, 645, 661, 687], "q = (1/2, 0, 0)": [91, 96, 98, 117, 124, 146, 153, 169, 181, 204, 224, 224, 241, 247, 257, 268, 287, 296, 331, 342, 371, 392, 393, 416, 416, 465, 466, 476, 496, 501, 510, 519, 525, 532, 597, 616, 652, 665, 668]}, "dispersion_cm-1": {"(ζ, 0, 0)": {"ζ = 0": [0, 0, 0, 131, 136, 161, 171, 194, 195, 206, 212, 230, 233, 244, 251, 273, 286, 303, 342, 368, 373, 382, 396, 426, 435, 443, 445, 478, 478, 492, 520, 524, 534, 552, 561, 646, 652, 660, 674], "ζ = 1/4*": [49, 56, 96, 120, 140, 148, 156, 174, 188, 205, 218, 227, 235, 248, 252, 274, 287, 298, 336, 356, 372, 383, 402, 414, 422, 456, 463, 470, 484, 496, 514, 523, 530, 547, 577, 637, 651, 666, 670], "ζ = 1/2": [91, 96, 98, 117, 124, 146, 153, 169, 181, 204, 224, 224, 241, 247, 257, 268, 287, 296, 331, 342, 371, 392, 393, 416, 416, 465, 466, 476, 496, 501, 510, 519, 525, 532, 597, 616, 652, 665, 668]}, "(0, ζ, 0)": {"ζ = 0": [0, 0, 0, 131, 136, 158, 171, 194, 194, 206, 212, 224, 233, 241, 244, 266, 286, 317, 342, 349, 373, 382, 401, 423, 435, 445, 454, 478, 483, 501, 520, 524, 534, 536, 561, 615, 646, 660, 720], "ζ = 1/4*": [45, 49, 95, 125, 145, 155, 157, 182, 198, 204, 212, 220, 232, 249, 258, 268, 278, 312, 326, 347, 373, 380, 402, 425, 436, 437, 451, 475, 487, 501, 518, 527, 534, 542, 572, 622, 644, 659, 721], "ζ = 1/2": [78, 87, 104, 120, 140, 150, 177, 183, 193, 201, 218, 220, 242, 243, 252, 271, 278, 279, 332, 347, 368, 387, 398, 428, 433, 441, 443, 473, 488, 503, 514, 529, 534, 548, 582, 627, 642, 658, 720]}, "(0, 0, ζ)": {"ζ = 0": [0, 0, 0, 132, 136, 160, 171, 194, 195, 206, 212, 230, 233, 242, 244, 286, 295, 328, 342, 349, 373, 382, 394, 417, 435, 436, 445, 459, 478, 498, 511, 524, 534, 534, 561, 624, 646, 660, 689], "ζ = 1/4*": [34, 48, 90, 134, 147, 155, 163, 177, 184, 200, 213, 230, 234, 251, 252, 278, 297, 311, 340, 342, 370, 391, 392, 419, 436, 438, 445, 458, 479, 496, 505, 523, 532, 546, 561, 627, 647, 668, 690], "ζ = 1/2": [59, 70, 126, 140, 141, 153, 158, 169, 181, 191, 218, 224, 244, 251, 261, 271, 287, 301, 337, 338, 366, 389, 397, 421, 436, 440, 444, 460, 482, 491, 499, 527, 537, 542, 564, 632, 647, 676, 690]}}, "density_of_states": {"bin_width_cm-1": 40, "percent_of_modes": [0, 2, 5, 9, 8, 8, 9, 5, 4, 7, 7, 7, 8, 7, 3, 2, 6, 2, 0]}, "mean_frequency_cm-1": 353, "mean_frequency_by_element_cm-1": {"Ca": 216, "Mo": 230, "O": 434}, "debye_temperature_of_the_mean_frequency_K": 678, "widest_gap_cm-1": 0, "zero_point_energy_meV_per_atom": 65.7, "vibrational_free_energy_meV_per_atom": {"50 K": 66, "100 K": 64, "200 K": 56, "298 K": 40, "600 K": -44, "1000 K": -211}, "vibrational_entropy_J_per_K_mol_atoms": {"50 K": 1.0, "100 K": 4.2, "200 K": 11.8, "298 K": 18.7, "600 K": 33.8, "1000 K": 46.0}, "isochoric_heat_capacity_J_per_K_mol_atoms": {"50 K": 2.4, "100 K": 7.3, "200 K": 15.1, "298 K": 19.2, "600 K": 23.2, "1000 K": 24.3}, "isochoric_specific_heat_at_298_K_J_per_g_K": 0.504, "mean_on_site_force_constant_N_per_m": {"Ca": 123, "Mo": 422, "O": 199}, "rms_displacement_along_one_axis_at_298_K_Å": {"Ca": 0.082, "Mo": 0.069, "O": 0.084}, "rms_displacement_along_one_axis_at_0_K_Å": {"Ca": 0.047, "Mo": 0.033, "O": 0.055}, "rms_displacement_by_axis_at_298_K_Å": {"Ca": {"a": 0.086, "b": 0.082, "c": 0.08}, "Mo": {"a": 0.068, "b": 0.067, "c": 0.07}, "O": {"a": 0.085, "b": 0.082, "c": 0.085}}}, "structure": {"cell": {"a": 5.213, "b": 6.393, "c": 6.441, "alpha": 119.61, "beta": 107.75, "gamma": 90.31}, "sites": [["Ca", "2i", 0.1584, 0.7231, 0.4442], ["Mo", "1a", 0, 0, 0], ["Mo", "2i", 0.4926, 0.2627, 0.0075], ["O", "2i", 0.0988, 0.1048, 0.7779], ["O", "2i", 0.0991, 0.6765, 0.7897], ["O", "2i", 0.424, 0.0933, 0.2051], ["O", "2i", 0.438, 0.5913, 0.202]], "relaxed_in": "r²SCAN+U (U = 2.7 eV on Mo)", "starting_structure": "a calculated one from the Open Quantum Materials Database"}, "ground_state": {"method": "r²SCAN+U", "program": "dft", "energy_above_hull_meV_per_atom": 46, "magnetic_order": "ferrimagnetic", "kind_of_order_is_decided_in_this_method": false}, "notes_on_the_results": {"notes": ["The zone's boundary is listed only where a wave doubles the cell. The softest mode there has 73% of its kinetic energy on Mo and 26% on O, and moves the atoms mostly along b.", "The spectrum has no gap wider than 6 cm⁻¹.", "Its d or f orbitals are ordered, and how its modes split depends on which of their states the search found.", "The remaining notes are on the crystal's structure and ground state.", "The crystal's relaxation began in space group Cm with 13 atoms in the primitive cell, and didn't keep that symmetry.", "Learned potentials relaxed some other structures of this formula and put them higher, and DFT didn't calculate them, so one may still be lower.", "The magnetic order is undecided, since the lowest states are too close to rank with confidence.", "A U works against bonds between atoms of Mo or W, and favours moments in their place. In this crystal, atoms of Mo or W have moments, and their polyhedra share edges or faces. Not all such neighbours really bond. But if these do, their moments, their couplings and the gap may be false, and a form with shorter bonds may be more stable. An oxide may also seem much more stable than it is: of 36 with such moments, the U lowered the energy above the hull in 28, and by over 100 meV per atom in 11."]}, "run_times": {"this_property": ["r²SCAN+U single point, 190 runs (spin-polarised): from 23 s (13 atoms, 192 k-points) to 95 s (26 atoms, 96 k-points) on 16 vCPUs (AMD EPYC), summing to 2.8 h.", "PBEsol+U single point (13 atoms, 64 k-points, spin-polarised): 22 s on 4 vCPUs (AMD EPYC).", "PBEsol+U search for the lowest filling of the orbitals, 2 runs (13 atoms, 3×3×3 k-mesh, spin-polarised, light settings): 8 to 80 s each on 4 vCPUs (AMD EPYC).", "PBEsol+U single point, 3 runs (13 atoms, spin-polarised): from 10 s (36 k-points, light settings) to 18 s (64 k-points) on 4 vCPUs (AMD EPYC), summing to 38 s.", "PBEsol+U relaxation, 2 runs (13 atoms, spin-polarised): 16 s (216 k-points, 2 steps) and 27 s (64 k-points, 10 steps) on 16 vCPUs (AMD EPYC).", "PBEsol+U single point with band energies, 3 runs (13 atoms, 216 k-points, spin-polarised): from 16 s (bands at 36 k-points) to 28 s (bands at 204 k-points) on 16 vCPUs (AMD EPYC), summing to 68 s.", "PBEsol+U DFPT permittivity and Born charges with their ground state (13 atoms, 96 k-points, further k-points of its own for the field's response, spin-polarised): 3.0 min on 4 vCPUs (Intel Xeon 6975P-C).", "phonopy, phonon spectrum and thermal properties from given force constants (13 atoms): 6 s on 4 vCPUs (AMD EPYC).", "phonopy, phonon density of states from given force constants (13 atoms): 3 s on 4 vCPUs (AMD EPYC).", "phonopy, phonon dispersion from given force constants (13 atoms): 1 s on 4 vCPUs (AMD EPYC).", "Together these used 46 vCPU-hours."]}}